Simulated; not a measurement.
{"formula": "Bi2GeO5", "space_group": "C2/c", "property": "band gap under pressure", "method": {"name": "r²SCAN, from cells of slightly less and more volume with the shape and atoms relaxed, at 0 K", "program": "dft", "known_error": "In our tests of r²SCAN on nine mostly stiff crystals without moments, the gap's dE/d ln V was on average 1.0 eV from the measured one and its dE/dP 7 meV per GPa, though a soft crystal's error per GPa can be many times that."}, "notes": ["The slopes leave out spin–orbit coupling, which can change them.", "The remaining notes are on the crystal's structure and ground state.", "With spin–orbit coupling a gap in r²SCAN is usually too narrow, so it needn't be nearer the real one than the gap without."], "caution": "Some of these results are doubtful; see the notes after them.", "values": {"gap_slope_with_pressure_meV_per_GPa": 56.1, "gap_slope_with_log_volume_eV": -2.75, "least_direct_gap_slope_with_log_volume_eV": null, "hydrostatic_bulk_modulus_GPa": 49.0}, "structure": {"cell": {"a": 15.097, "b": 7.027, "c": 11.242, "beta": 122.27}, "sites": [["Bi", "8f", 0.0461, 0.2442, 0.4911], ["Bi", "8f", 0.1431, 0.1114, 0.8463], ["Ge", "8f", 0.1825, 0.4088, 0.3141], ["O", "8f", 0.0239, 0.086, 0.9079], ["O", "8f", 0.0883, 0.5072, 0.1515], ["O", "8f", 0.1263, 0.2017, 0.3339], ["O", "8f", 0.1982, 0.1339, 0.6727], ["O", "8f", 0.2046, 0.4357, 0.9504]], "relaxed_in": "r²SCAN", "starting_structure": "a calculated one from the Alexandria database"}, "ground_state": {"method": "r²SCAN", "program": "dft", "energy_above_hull_meV_per_atom": 51, "band_gap_eV": 3.11, "band_gap_with_spin_orbit_eV": 2.71, "magnetic_order": "none"}, "notes_on_the_results": {"notes": ["With 2% less and more volume (steps of 0.02 in ln V), and the shape and atoms relaxed, the pressure changes by +0.97 and −0.99 GPa, which is a bulk modulus of 49.0 GPa. Each 1% of volume changes a by 0.25%, b by 0.28% and c by 0.53%, and the angles too.", "The r²SCAN gap changes by +59 meV when squeezed and by −51 meV when stretched, so dE/d ln V is −2.75 eV and dE/dP is 56.1 meV per GPa.", "The least direct gap changes by +91 meV when squeezed and by −76 meV when stretched. Those make no single slope. The squeezed side alone gives a dE/d ln V of −4.56 eV and the stretched side −3.79, and neither counts as a result.", "The remaining notes are on the crystal's structure and ground state.", "Another structure of this formula, one from the Materials Project in space group Cmc2_1, lies 43 meV per atom below the crystal.", "The ground state's band edges weren't searched for again with spin–orbit coupling, so its gap with that may be too wide.", "Without spin–orbit coupling, a wide gap in r²SCAN of an oxide of Bi is typically within about 10% of the measured edge of absorption."]}, "run_times": {"this_property": ["r²SCAN relaxation in a fixed cell, 9 runs (32 atoms, 100 k-points): from 20 s (1 step) to 86 s (7 steps) on 16 vCPUs (AMD EPYC), summing to 9.1 min.", "r²SCAN single point with band energies, 3 runs (32 atoms, 24 k-points, bands at 49 k-points): 16 to 19 s each on 16 vCPUs (AMD EPYC), summing to 51 s.", "Together these used 2.6 vCPU-hours."]}}